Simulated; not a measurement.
{"formula": "Zn3NF3", "space_group": "Pm-3m", "property": "electric field gradients and quadrupole couplings", "method": {"name": "r²SCAN", "program": "dft", "known_error": "In our tests on 74 crystals, 83 quadrupole couplings of various elements lay typically 10% from the measured ones, and within 25% four times in five, though small ones can be far off."}, "notes": ["The gradients are for atoms at rest. Vzz is the tensor's principal value of largest size. A coupling is the size of eQVzz/h, for the isotope's tabulated quadrupole moment Q (Stone, IAEA, INDC(NDS)-0833, 2021).", "The remaining notes are on the crystal's structure and ground state.", "The gap in r²SCAN is typically 20 to 30% too narrow, by our tests."], "values": {"sites": {"Zn": {"Vzz_1e21_V_per_m2": -8.46, "asymmetry": 0.0, "Vzz_axis": "along ⟨100⟩ (towards a neighbouring N)", "isotope": "67Zn", "quadrupole_coupling_size_MHz": 25.0, "highest_NQR_line_MHz": 7.49}, "N": {"Vzz_1e21_V_per_m2": 0.0}, "F": {"Vzz_1e21_V_per_m2": -7.8, "asymmetry": 0.0}}}, "structure": {"cell": {"a": 4.242}, "sites": [["Zn", "3c", 0, 0.5, 0.5], ["N", "1b", 0.5, 0.5, 0.5], ["F", "3d", 0.5, 0, 0]], "relaxed_in": "r²SCAN", "starting_structure": "a calculated one from the Alexandria database"}, "ground_state": {"method": "r²SCAN", "program": "dft", "energy_above_hull_meV_per_atom": 50, "magnetic_order": "none"}, "notes_on_the_results": {"notes": ["Among the atoms of Zn, Vzz lies along 3 different directions.", "The remaining notes are on the crystal's structure and ground state.", "The crystal lies 50 meV per atom above another structure of this formula, one from our own calculations in space group P-3m1."]}, "run_times": {"this_property": ["r²SCAN single point with electric field gradients (7 atoms, 500 k-points): 3 s on 4 vCPUs (AMD EPYC)."]}}